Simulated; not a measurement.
{"formula": "Ti4CoSn", "space_group": "P4/mcc", "property": "plasma frequency and Fermi velocity", "method": {"name": "r²SCAN", "program": "The DFT code and BoltzTraP2 26.3.1", "known_error": "In our tests on 28 metals, its plasma frequencies missed the measured ones by 13% in the median and were mostly too high, most of all in the magnets Fe and FeSn, at 1.7 and 2.6 times the measured."}, "notes": ["BoltzTraP2 interpolated the bands from 1152 irreducible k-points. The sums over the Fermi surface are at 300 K, without spin–orbit coupling. The plasma frequency is Drude's, unscreened. All electrons are taken to have one mean free path λ, which isn't calculated. Correlations that make electrons heavier are left out.", "These are the figures of the magnetic order that is given, and can change much with that order.", "The remaining notes are on the crystal's structure and ground state.", "r²SCAN puts the magnetic metals Cr, Fe and Co too low in energy beside many of their compounds, so one that has been made can seem unstable, most of all where that element is among its competing phases."], "caution": "The crystal's structure or ground state is in some doubt; see the notes after the results.", "structure": {"cell": {"a": 6.202, "c": 5.34}, "sites": [["Ti", "8m", 0.1325, 0.3178, 0], ["Co", "2a", 0, 0, 0.25], ["Sn", "2c", 0.5, 0.5, 0.25]], "relaxed_in": "r²SCAN", "starting_structure": "a guess, made by putting other elements into a structure that a learned potential had relaxed, and scaling its cell"}, "values": {"plasma_frequency_eV": 2.08, "rms_fermi_velocity_1e5_m_per_s": 1.7, "resistivity_times_mean_free_path_1e-16_ohm_m2": 20.9, "lowest_plasma_frequency_eV": 1.9, "highest_plasma_frequency_eV": 2.4, "resistivity_times_mean_free_path_along_best_axis_1e-16_ohm_m2": 17.6, "resistivity_times_mean_free_path_along_worst_axis_1e-16_ohm_m2": 23.2}, "ground_state": {"method": "r²SCAN", "program": "dft", "energy_above_hull_meV_per_atom": 215, "magnetic_order": "antiferromagnetic", "kind_of_order_is_decided_in_this_method": false}, "notes_on_the_results": {"notes": ["The plasma frequency is 1.90 eV in the ab plane and 2.40 along c, with a root mean square of 2.08. On their own k-mesh, these sums have 0.98 states per eV and atom at the Fermi level.", "The resistivity times λ is 23.2 × 10⁻¹⁶ Ω m² in the ab plane and 17.6 along c, with a harmonic mean of 20.9.", "The remaining notes are on the crystal's structure and ground state.", "The magnetic order is undecided, since the lowest states are too close to rank with confidence. DFT often gives a metal weak moments that the real one lacks, so this one's may not be real."]}, "run_times": {"this_property": ["r²SCAN single point with band energies, 8 runs (12 atoms, 432 k-points, spin-polarised): from 25 s (bands at 75 k-points) to 59 s (bands at 576 k-points) on 16 vCPUs (AMD EPYC), summing to 5.8 min.", "BoltzTraP2, band interpolation and Boltzmann transport, 4 runs (12 atoms, 18 bands): from 4 s (75 irreducible k-points) to 14 s (1,152 irreducible k-points) on 4 vCPUs (AMD EPYC), summing to 29 s.", "Together these used 94 vCPU-minutes."]}}